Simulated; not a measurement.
{"material": "Ru(0001) on TaN-ended TaN(0001) (ε-TaN structure)", "family": "metal films on conducting carbides and nitrides", "design": {"metal": "Ru(0001)", "substrate": "epsilon-TaN(0001):TaN"}, "interface": "Ru(0001) on TaN-ended TaN(0001) (ε-TaN structure)", "metal_structure": "hcp", "model": "A clean film on a clean face, at 0 K. It is strained to a common cell with at least six of its atoms to a layer, and never to a smaller one or a multiple of that, even where the two lattices match, so it usually meets the face at many different sites. The work of adhesion is the work to part them, or twice the metal's surface energy if that is less. The contact angle follows from it by the Young–Dupré equation.", "method": "r²SCAN+rVV10 with PAW at 450 eV, in the DFT code. The learned potential PET-MAD searched for the face's reconstruction and the film's placing, and DFT relaxed the lowest that it found, with the ceramic's lower half held and the film's outer layers rigid. There is no dipole correction. Each material's crystal and surface energy, and an insulator's band edges, were calculated once beforehand, and aren't among this design's timed runs.", "check_against_measurements": {"summary": "The work of adhesion was compared with published wetting, mostly read at second hand (Samsonov 1980, Xiao 1996, Nicholas 1998, Frage 2002, and others). Nearly all is of liquid drops, whose works were divided by 0.78, the median ratio of the liquids' measured tensions to the calculated surface energies. Only six pairs on these crystals were scored, too few for a verdict. Changes between Ag, Cu, Co and Ni on TiN were 0.89 J/m² off, against 1.68 for predicting none. The one change of substrate was 2.7 J/m² off, against a single doubtful angle for Co on ZrN, so the least change is supported only for a change of metal. On TiN and TiC, Ag, Cu, Co and Sn came out 0.5 to 1.2 J/m² too high. Pairs that reacted in the laboratory or were disputed were left out, though some are allowed here, such as Co on TiC. The angle was not scored, and the height is unchecked. Those six are all on the rock salt structure. Two that were found later, Cu on Mo₂C and Ag on Ti₂SnC, were missed by 0.1 and 0.2 J/m². The second was calculated to wet fully, so its value is just twice silver's surface energy. The other structures are unchecked, as are films of Sb, Bi and compounds.", "properties": {"work of adhesion": {"bar": "missed, with an error in a change of 1.30 J/m² where at most 0.45 was allowed, on 4 independent changes where 8 were needed", "least_change_taken_as_resolved": "1.5 J/m²"}}}, "warnings": ["This face's ending names its highest atoms, or an ionic crystal's highest cation, which needn't make up its whole outer plane."], "work_of_adhesion_J_per_m2": 3.08, "work_to_part_J_per_m2": 3.08, "work_to_part_before_sides_relax_J_per_m2": 3.81, "work_to_part_by_PET_MAD_J_per_m2": 2.31, "given_back_as_sides_relax_J_per_m2": {"film": 0.33, "ceramic": 0.39}, "contact_angle_degrees": 93, "metal_surface_energy_J_per_m2": 3.24, "ceramic_surface_energy_mean_of_both_faces_J_per_m2": 3.96, "first_layer_above_highest_ceramic_atom_angstrom": 2.01, "first_layer_to_nearest_ceramic_atom": {"Ru–Ta": {"least_angstrom": 2.45, "mean_angstrom": 2.93, "film_atoms": 22, "film_atoms_near_the_least": 7, "near_means_within_angstrom": 0.35}, "Ru–N": {"least_angstrom": 2.04, "mean_angstrom": 2.27, "film_atoms": 22, "film_atoms_near_the_least": 17, "near_means_within_angstrom": 0.35}}, "in_the_top_angstrom_of_a_cell_of_the_bare_face": "1 Ta and 3 N", "area_angstrom2": 139.9, "film_principal_strains": [0.0571, -0.044], "angle_as_laid_between_film_shortest_in_plane_bond_and_face_shortest_repeat_degrees": 0.0, "k_mesh": [5, 1, 1], "crystals": ["TaN is indexed in P-62m, with a = 5.189 Å, c = 2.904 Å, as DFT relaxed it. It started from the Crystallography Open Database's entry 2106407, which PET-MAD relaxed first."], "structure_relaxed_by_PET_MAD": {"cell_angstrom": [[5.189, 0.0, 0.0], [0.0, 26.963, 0.0], [0.0, 0.0, 26.647]], "elements": ["Ta", "Ta", "Ta", "Ta", "Ta", "Ta", "N", "N", "N", "N", "N", "N", "N", "N", "N", "N", "N", "N", "N", "N", "N", "N", "N", "N", "Ta", "Ta", "Ta", "Ta", "Ta", "Ta", "Ta", "Ta", "Ta", "Ta", "Ta", "Ta", "Ta", "Ta", "Ta", "Ta", "Ta", "Ta", "N", "N", "N", "N", "N", "N", "N", "N", "N", "N", "N", "N", "N", "N", "N", "N", "N", "N", "Ta", "Ta", "Ta", "Ta", "Ta", "Ta", "Ta", "Ta", "Ta", "Ta", "Ta", "Ta", "Ta", "Ta", "Ta", "Ta", "Ta", "Ta", "N", "N", "N", "N", "N", "N", "N", "N", "N", "N", "N", "N", "N", "N", "N", "N", "N", "N", "Ta", "Ta", "Ta", "Ta", "Ta", "Ta", "Ta", "Ta", "Ta", "Ta", "Ta", "Ta", "Ru", "Ru", "Ru", "Ru", "Ru", "Ru", "Ru", "Ru", "Ru", "Ru", "Ru", "Ru", "Ru", "Ru", "Ru", "Ru", "Ru", "Ru", "Ru", "Ru", "Ru", "Ru", "Ru", "Ru", "Ru", "Ru", "Ru", "Ru", "Ru", "Ru", "Ru", "Ru", "Ru", "Ru", "Ru", "Ru", "Ru", "Ru", "Ru", "Ru", "Ru", "Ru", "Ru", "Ru", "Ru", "Ru", "Ru", "Ru", "Ru", "Ru", "Ru", "Ru", "Ru", "Ru", "Ru", "Ru", "Ru", "Ru", "Ru", "Ru", "Ru", "Ru", "Ru", "Ru", "Ru", "Ru", "Ru", "Ru", "Ru", "Ru", "Ru", "Ru", "Ru", "Ru", "Ru", "Ru", "Ru", "Ru", "Ru", "Ru", "Ru", "Ru", "Ru", "Ru", "Ru", "Ru", "Ru", "Ru"], "positions_angstrom": [[5.248, 17.975, 12.627], [2.621, 22.637, 12.685], [5.194, 9.0, 12.644], [2.639, 13.519, 12.674], [5.1, -0.096, 12.648], [2.569, 4.475, 12.638], [2.087, 17.977, 12.755], [4.586, 22.385, 12.652], [2.022, 9.023, 12.655], [4.649, 13.533, 12.665], [1.92, -0.034, 12.656], [4.581, 4.476, 12.652], [1.637, 15.278, 12.715], [4.216, 19.658, 12.703], [1.585, 6.238, 12.65], [4.221, 10.774, 12.666], [1.429, 24.241, 12.645], [4.155, 1.672, 12.642], [4.234, 16.263, 12.649], [1.696, 20.876, 12.647], [4.189, 7.253, 12.643], [1.631, 11.784, 12.648], [4.041, 25.089, 12.678], [1.567, 2.722, 12.658], [5.229, 15.011, 11.329], [2.624, 19.483, 11.354], [5.185, 5.983, 11.32], [2.62, 10.507, 11.326], [5.12, 23.932, 11.307], [2.562, 1.464, 11.323], [2.638, 16.489, 11.327], [5.209, 20.945, 11.356], [2.593, 7.502, 11.321], [5.219, 12.013, 11.324], [2.512, 25.448, 11.315], [5.165, 2.973, 11.324], [0.025, 17.982, 9.771], [2.588, 22.475, 9.757], [0.004, 8.995, 9.779], [2.611, 13.499, 9.784], [-0.03, -0.025, 9.776], [2.586, 4.487, 9.777], [2.044, 17.987, 9.818], [4.607, 22.438, 9.804], [2.026, 8.998, 9.81], [4.632, 13.496, 9.81], [1.992, -0.004, 9.799], [4.608, 4.488, 9.81], [1.601, 15.247, 9.806], [4.186, 19.718, 9.817], [1.584, 6.244, 9.808], [4.191, 10.75, 9.808], [1.552, 24.209, 9.794], [4.169, 1.734, 9.81], [4.195, 16.238, 9.802], [1.601, 20.725, 9.83], [4.179, 7.242, 9.808], [1.599, 11.749, 9.808], [4.138, 25.188, 9.803], [1.572, 2.735, 9.81], [0.0, 14.979, 8.369], [2.594, 19.473, 8.369], [0.0, 5.992, 8.369], [2.594, 10.486, 8.369], [0.0, 23.967, 8.369], [2.594, 1.498, 8.369], [2.594, 16.477, 8.369], [0.0, 20.971, 8.369], [2.594, 7.49, 8.369], [0.0, 11.984, 8.369], [2.594, 25.465, 8.369], [0.0, 2.996, 8.369], [5.189, 17.976, 6.877], [2.594, 22.47, 6.877], [5.189, 8.988, 6.877], [2.594, 13.482, 6.877], [5.189, 0.001, 6.877], [2.594, 4.494, 6.877], [2.028, 17.976, 6.921], [4.623, 22.47, 6.921], [2.028, 8.988, 6.921], [4.623, 13.482, 6.921], [2.028, 0.001, 6.921], [4.623, 4.495, 6.921], [1.58, 15.239, 6.923], [4.174, 19.732, 6.923], [1.58, 6.251, 6.923], [4.174, 10.745, 6.923], [1.58, 24.226, 6.923], [4.174, 1.757, 6.923], [4.174, 16.219, 6.92], [1.58, 20.713, 6.92], [4.174, 7.231, 6.92], [1.58, 11.725, 6.92], [4.174, 25.206, 6.92], [1.58, 2.737, 6.92], [0.0, 14.981, 5.5], [2.595, 19.475, 5.5], [0.0, 5.993, 5.5], [2.595, 10.487, 5.5], [0.0, 23.968, 5.5], [2.595, 1.499, 5.5], [2.592, 16.478, 5.5], [5.187, 20.972, 5.5], [2.592, 7.49, 5.5], [5.187, 11.984, 5.5], [2.592, 25.466, 5.5], [5.187, 2.997, 5.5], [3.808, 1.972, 14.712], [6.416, 2.147, 14.711], [5.067, 4.401, 14.729], [3.971, 6.92, 14.722], [7.679, 4.464, 15.053], [6.548, 6.774, 14.705], [5.275, 9.346, 15.046], [4.115, 11.602, 14.682], [7.825, 9.181, 14.707], [6.722, 11.685, 14.725], [5.391, 13.991, 14.621], [4.31, 16.446, 14.721], [8.022, 14.269, 15.039], [6.924, 16.635, 14.48], [5.698, 19.109, 14.97], [4.59, 21.826, 14.71], [8.294, 18.907, 14.383], [7.102, 21.244, 14.714], [6.244, 24.084, 14.691], [4.92, 26.547, 15.045], [8.874, 24.346, 14.717], [7.496, 26.592, 14.74], [5.042, 1.213, 16.895], [7.625, 1.148, 16.814], [6.351, 3.5, 16.923], [5.23, 5.982, 16.816], [3.821, 3.512, 16.913], [7.837, 6.109, 16.905], [6.621, 8.404, 16.906], [5.441, 10.998, 16.914], [3.968, 8.368, 16.913], [8.027, 10.829, 16.804], [6.766, 13.233, 16.897], [5.685, 15.697, 16.758], [4.232, 13.316, 16.867], [8.267, 15.927, 16.929], [7.088, 18.256, 16.849], [5.895, 20.844, 16.905], [4.426, 18.132, 16.873], [8.503, 20.578, 16.774], [7.43, 23.121, 16.766], [6.223, 25.546, 16.907], [4.823, 23.277, 16.792], [8.733, 25.61, 16.934], [3.691, 1.939, 19.019], [6.286, 1.939, 19.019], [5.106, 4.39, 19.019], [3.927, 6.841, 19.019], [7.701, 4.39, 19.019], [6.522, 6.841, 19.019], [5.342, 9.292, 19.019], [4.163, 11.743, 19.019], [7.937, 9.292, 19.019], [6.757, 11.743, 19.019], [5.578, 14.194, 19.019], [4.399, 16.646, 19.019], [8.173, 14.194, 19.019], [6.993, 16.646, 19.019], [5.814, 19.097, 19.019], [4.635, 21.548, 19.019], [8.408, 19.097, 19.019], [7.229, 21.548, 19.019], [6.05, 23.999, 19.019], [4.87, 26.45, 19.019], [8.644, 23.999, 19.019], [7.465, 26.45, 19.019], [4.949, 1.122, 21.147], [7.544, 1.122, 21.147], [6.364, 3.573, 21.147], [5.185, 6.024, 21.147], [3.77, 3.573, 21.147], [7.78, 6.024, 21.147], [6.6, 8.475, 21.147], [5.421, 10.926, 21.147], [4.006, 8.475, 21.147], [8.015, 10.926, 21.147], [6.836, 13.378, 21.147], [5.657, 15.829, 21.147], [4.242, 13.378, 21.147], [8.251, 15.829, 21.147], [7.072, 18.28, 21.147], [5.893, 20.731, 21.147], [4.477, 18.28, 21.147], [8.487, 20.731, 21.147], [7.308, 23.182, 21.147], [6.128, 25.633, 21.147], [4.713, 23.182, 21.147], [8.723, 25.633, 21.147]]}, "structure_relaxed_by_DFT": {"cell_angstrom": [[5.189, 0.0, 0.0], [0.0, 26.963, 0.0], [0.0, 0.0, 26.647]], "elements": ["Ta", "Ta", "Ta", "Ta", "Ta", "Ta", "N", "N", "N", "N", "N", "N", "N", "N", "N", "N", "N", "N", "N", "N", "N", "N", "N", "N", "Ta", "Ta", "Ta", "Ta", "Ta", "Ta", "Ta", "Ta", "Ta", "Ta", "Ta", "Ta", "Ta", "Ta", "Ta", "Ta", "Ta", "Ta", "N", "N", "N", "N", "N", "N", "N", "N", "N", "N", "N", "N", "N", "N", "N", "N", "N", "N", "Ta", "Ta", "Ta", "Ta", "Ta", "Ta", "Ta", "Ta", "Ta", "Ta", "Ta", "Ta", "Ta", "Ta", "Ta", "Ta", "Ta", "Ta", "N", "N", "N", "N", "N", "N", "N", "N", "N", "N", "N", "N", "N", "N", "N", "N", "N", "N", "Ta", "Ta", "Ta", "Ta", "Ta", "Ta", "Ta", "Ta", "Ta", "Ta", "Ta", "Ta", "Ru", "Ru", "Ru", "Ru", "Ru", "Ru", "Ru", "Ru", "Ru", "Ru", "Ru", "Ru", "Ru", "Ru", "Ru", "Ru", "Ru", "Ru", "Ru", "Ru", "Ru", "Ru", "Ru", "Ru", "Ru", "Ru", "Ru", "Ru", "Ru", "Ru", "Ru", "Ru", "Ru", "Ru", "Ru", "Ru", "Ru", "Ru", "Ru", "Ru", "Ru", "Ru", "Ru", "Ru", "Ru", "Ru", "Ru", "Ru", "Ru", "Ru", "Ru", "Ru", "Ru", "Ru", "Ru", "Ru", "Ru", "Ru", "Ru", "Ru", "Ru", "Ru", "Ru", "Ru", "Ru", "Ru", "Ru", "Ru", "Ru", "Ru", "Ru", "Ru", "Ru", "Ru", "Ru", "Ru", "Ru", "Ru", "Ru", "Ru", "Ru", "Ru", "Ru", "Ru", "Ru", "Ru", "Ru", "Ru"], "positions_angstrom": [[5.205, 17.976, 12.568], [2.594, 22.539, 12.56], [5.189, 8.981, 12.55], [2.663, 13.403, 12.567], [5.174, 0.059, 12.541], [2.57, 4.498, 12.539], [2.007, 17.932, 12.705], [4.572, 22.444, 12.623], [2.014, 8.999, 12.6], [4.658, 13.476, 12.598], [1.978, 0.003, 12.615], [4.584, 4.504, 12.604], [1.701, 15.131, 12.697], [4.188, 19.68, 12.692], [1.564, 6.248, 12.604], [4.195, 10.746, 12.624], [1.541, 24.223, 12.626], [4.131, 1.765, 12.599], [4.242, 16.247, 12.628], [1.62, 20.81, 12.644], [4.171, 7.249, 12.601], [1.594, 11.724, 12.605], [4.163, 25.266, 12.672], [1.55, 2.749, 12.611], [5.246, 14.981, 11.345], [2.592, 19.479, 11.366], [5.178, 5.992, 11.306], [2.611, 10.484, 11.31], [5.154, 23.981, 11.342], [2.564, 1.497, 11.307], [2.637, 16.458, 11.349], [5.188, 20.965, 11.345], [2.588, 7.496, 11.308], [5.212, 11.976, 11.3], [2.571, 25.474, 11.332], [5.162, 3.008, 11.308], [0.011, 17.983, 9.766], [2.59, 22.474, 9.753], [0.001, 8.989, 9.746], [2.615, 13.48, 9.759], [-0.012, -0.002, 9.752], [2.584, 4.495, 9.744], [2.041, 17.973, 9.829], [4.62, 22.463, 9.816], [2.034, 8.989, 9.8], [4.65, 13.491, 9.809], [2.022, -0.004, 9.803], [4.616, 4.496, 9.798], [1.602, 15.238, 9.82], [4.165, 19.733, 9.823], [1.574, 6.257, 9.798], [4.179, 10.749, 9.793], [1.562, 24.23, 9.812], [4.161, 1.763, 9.8], [4.192, 16.221, 9.823], [1.582, 20.711, 9.83], [4.17, 7.23, 9.801], [1.59, 11.721, 9.798], [4.161, 25.201, 9.808], [1.566, 2.735, 9.798], [0.0, 14.979, 8.369], [2.594, 19.473, 8.369], [0.0, 5.992, 8.369], [2.594, 10.486, 8.369], [0.0, 23.967, 8.369], [2.594, 1.498, 8.369], [2.594, 16.477, 8.369], [0.0, 20.971, 8.369], [2.594, 7.49, 8.369], [0.0, 11.984, 8.369], [2.594, 25.465, 8.369], [0.0, 2.996, 8.369], [5.189, 17.976, 6.877], [2.594, 22.47, 6.877], [5.189, 8.988, 6.877], [2.594, 13.482, 6.877], [5.189, 0.001, 6.877], [2.594, 4.494, 6.877], [2.028, 17.976, 6.921], [4.623, 22.47, 6.921], [2.028, 8.988, 6.921], [4.623, 13.482, 6.921], [2.028, 0.001, 6.921], [4.623, 4.495, 6.921], [1.58, 15.239, 6.923], [4.174, 19.732, 6.923], [1.58, 6.251, 6.923], [4.174, 10.745, 6.923], [1.58, 24.226, 6.923], [4.174, 1.757, 6.923], [4.174, 16.219, 6.92], [1.58, 20.713, 6.92], [4.174, 7.231, 6.92], [1.58, 11.725, 6.92], [4.174, 25.206, 6.92], [1.58, 2.737, 6.92], [0.0, 14.981, 5.5], [2.595, 19.475, 5.5], [0.0, 5.993, 5.5], [2.595, 10.487, 5.5], [0.0, 23.968, 5.5], [2.595, 1.499, 5.5], [2.592, 16.478, 5.5], [5.187, 20.972, 5.5], [2.592, 7.49, 5.5], [5.187, 11.984, 5.5], [2.592, 25.466, 5.5], [5.187, 2.997, 5.5], [3.692, 1.932, 14.659], [6.297, 2.208, 14.678], [4.915, 4.444, 14.686], [3.863, 6.984, 14.67], [7.543, 4.468, 14.98], [6.443, 6.779, 14.675], [5.117, 9.406, 14.969], [3.968, 11.644, 14.695], [7.662, 9.196, 14.662], [6.587, 11.719, 14.677], [5.153, 13.973, 14.518], [4.258, 16.476, 14.687], [7.674, 14.476, 14.848], [6.931, 16.959, 14.601], [5.672, 19.243, 14.864], [4.511, 21.865, 14.653], [8.331, 19.108, 14.5], [7.025, 21.365, 14.725], [6.076, 24.06, 14.642], [4.699, 26.407, 14.888], [8.638, 24.261, 14.745], [7.304, 26.66, 14.684], [4.869, 1.149, 16.788], [7.45, 1.177, 16.767], [6.206, 3.57, 16.867], [5.069, 6.035, 16.767], [3.666, 3.528, 16.845], [7.681, 6.11, 16.842], [6.453, 8.449, 16.833], [5.285, 11.032, 16.861], [3.822, 8.446, 16.848], [7.857, 10.89, 16.767], [6.606, 13.31, 16.806], [5.565, 15.765, 16.733], [4.029, 13.408, 16.748], [8.157, 15.961, 16.854], [6.972, 18.345, 16.801], [5.76, 20.841, 16.87], [4.342, 18.234, 16.774], [8.388, 20.696, 16.759], [7.218, 23.17, 16.763], [6.033, 25.602, 16.825], [4.627, 23.262, 16.776], [8.568, 25.675, 16.886], [3.542, 1.99, 18.919], [6.137, 1.99, 18.919], [4.957, 4.441, 18.919], [3.778, 6.892, 18.919], [7.552, 4.441, 18.919], [6.373, 6.892, 18.919], [5.193, 9.343, 18.919], [4.014, 11.794, 18.919], [7.788, 9.343, 18.919], [6.608, 11.794, 18.919], [5.429, 14.246, 18.919], [4.25, 16.697, 18.919], [8.024, 14.246, 18.919], [6.844, 16.697, 18.919], [5.665, 19.148, 18.919], [4.486, 21.599, 18.919], [8.26, 19.148, 18.919], [7.08, 21.599, 18.919], [5.901, 24.05, 18.919], [4.722, 26.501, 18.919], [8.495, 24.05, 18.919], [7.316, 26.501, 18.919], [4.8, 1.173, 21.047], [7.395, 1.173, 21.047], [6.215, 3.624, 21.047], [5.036, 6.075, 21.047], [3.621, 3.624, 21.047], [7.63, 6.075, 21.047], [6.451, 8.526, 21.047], [5.272, 10.977, 21.047], [3.857, 8.526, 21.047], [7.866, 10.977, 21.047], [6.687, 13.429, 21.047], [5.508, 15.88, 21.047], [4.093, 13.429, 21.047], [8.102, 15.88, 21.047], [6.923, 18.331, 21.047], [5.744, 20.782, 21.047], [4.328, 18.331, 21.047], [8.338, 20.782, 21.047], [7.159, 23.233, 21.047], [5.98, 25.684, 21.047], [4.564, 23.233, 21.047], [8.574, 25.684, 21.047]]}, "run_times": ["search of a film's placings with PET-MAD (196 atoms): 145 s on 16 vCPUs (Intel Xeon).", "r²SCAN+rVV10 relaxation of a slab, 5 runs (88 to 196 atoms): 53 to 1,559 s each on 16 vCPUs (AMD EPYC)."]}